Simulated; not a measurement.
{"formula": "Ni2AgGa2", "space_group": "P4/mbm", "property": "orbital make-up of the electronic states", "method": {"name": "r²SCAN, with Löwdin's projections of the states", "program": "our DFT code", "known_error": "In our tests on 61 crystals, our DFT code and VASP agreed within 0.05 eV on a centre and 1 point on a share nine times in ten, but another choice of orbitals often changes a share by 10 to 60% of itself, and typically moves a centre by 0.1 eV, or by 0.3 for an early metal's d and 0.7 for a metal's p."}, "notes": ["Our DFT code projects the states on free atoms' orbitals, made orthogonal by Löwdin's method, and our own script averages over energy, so counts and shares are approximate.", "A shell's centre is the mean energy of the middle 80% of its filled states, over all its element's atoms, and its marks are the means around their 10% and 90% points. Its count includes its share of the bonds, so a formally empty shell has one too.", "Energies are from the Fermi level, and states are counted down to −12 eV, or −17 for Ga 4s and Ga 4p. A shell may have gaps between its marks, so its centre is a mean and needn't be a level. Weight in a distant band can pull a mark far out, and the centre too.", "Densities of states are of both spins, and are converged to about 5%, except beside narrow peaks and in dips. Those at the Fermi level are averaged over about 0.1 eV, so beside a steep edge they take in its tail.", "The rest of the states lies in shells that aren't named, such as most elements' outer s, or in no orbital, as between the atoms. Most metals' empty p shells aren't projected on, so their neighbours' counts and shares take in part of that weight."], "structure": {"cell": {"a": 6.984, "c": 2.721}, "sites": [["Ni", "4g", 0.1337, 0.6337, 0], ["Ag", "2a", 0, 0, 0], ["Ga", "4h", 0.3384, 0.8384, 0.5]], "relaxed_in": "r²SCAN", "starting_structure": "a calculated one from the Alexandria database"}, "values": {"filled_shells": {"Ni 3d": {"electrons_per_atom": 8.9, "centre_eV": -2.01, "lower_mark_eV": -3.6, "upper_mark_eV": -1.1}, "Ag 4d": {"electrons_per_atom": 9.8, "centre_eV": -5.25, "lower_mark_eV": -6.5, "upper_mark_eV": -3.5}, "Ga 4s": {"electrons_per_atom": 1.2, "centre_eV": -7.36, "lower_mark_eV": -10.2, "upper_mark_eV": -3.1}, "Ga 4p": {"electrons_per_atom": 2.5, "centre_eV": -4.11, "lower_mark_eV": -8.3, "upper_mark_eV": -0.9}}, "states_at_the_fermi_level_per_eV_per_atom": 0.44, "mean_states_per_eV_per_atom_in_ranges_from_the_fermi_level": {"−1.5 to 0 eV": 0.81, "−0.3 to 0 eV": 0.38, "0 to 0.3 eV": 0.34, "0 to 1.5 eV": 0.25}, "shares_at_the_fermi_level_percent": {"Ni 3d": 60, "Ga 4p": 26, "Ga 4s": 3, "Ag 4d": 3, "the rest": 8}, "states_at_the_fermi_level_per_eV_per_atom_of_its_element": {"Ni 3d": 0.66, "Ag 4d": 0.058, "Ga 4s": 0.031, "Ga 4p": 0.29}}, "ground_state": {"method": "r²SCAN", "program": "our DFT code", "energy_above_hull_meV_per_atom": 91, "magnetic_order": "none"}, "notes_on_the_results": {"notes": ["Within 1.5 eV of the Fermi level the density of states, per eV and atom and averaged over about 0.1 eV, is highest (2.78) at the lower end of that range. Within 1.5 eV of the Fermi level it is lowest (0.20) at +0.65 eV."]}, "run_times": {"this_property": ["Our DFT code, r²SCAN single point with density of states (10 atoms, 325 k-points, 2,400-point k-mesh for the density of states): 27 s on 16 vCPUs (Intel Xeon)."]}}